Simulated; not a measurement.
{"formula": "CaCuO2", "space_group": "Pnma", "property": "a calculation that gave no result", "of": {"calculation": "magnetocrystalline anisotropy", "settings": {"functional": "r2SCAN", "self-consistent": true}}, "method": {"name": "magnetocrystalline anisotropy, for the crystal as relaxed in r²SCAN+U (U = 3 eV on Cu)", "program": "dft"}, "notes": ["The remaining notes are on the crystal's structure and ground state.", "In our tests on ten oxides and oxychlorides of divalent Cu, the gap in r²SCAN with a U missed measured ones by 0.4 eV on average, and was from 1.0 too narrow to 0.4 too wide.", "r²SCAN+U can choose the wrong magnetic order, or give one to a crystal that really has none."], "caution": "The crystal's structure or ground state is in some doubt; see the notes after the results.", "structure": {"cell": {"a": 5.36, "b": 3.245, "c": 10.543}, "sites": [["Ca", "4c", 0.0801, 0.25, 0.1398], ["Cu", "4c", 0.4383, 0.25, 0.8884], ["O", "4c", 0.1741, 0.25, 0.7625], ["O", "4c", 0.228, 0.25, 0.4983]], "relaxed_in": "r²SCAN+U (U = 3 eV on Cu)", "starting_structure": "a calculated one from the Alexandria database"}, "ground_state": {"method": "r²SCAN+U", "program": "dft", "energy_above_hull_meV_per_atom": 30, "magnetic_order": "antiferromagnetic"}, "notes_on_the_results": {"notes": ["The anisotropy is not settled, since letting the spins cant changes it by more than their canting explains, as where the runs fill the orbitals in different ways. The finest k-mesh has 135 points, with a smearing of 0.05 eV.", "The remaining notes are on the crystal's structure and ground state.", "Another structure of this formula, one from the Materials Project in space group P4/mmm, lies 18 meV per atom below the crystal.", "In rougher runs, whose k-points may differ, another magnetic order lies only 1.0 meV per Cu above the one that is given, and has a gap in r²SCAN+U that is about 0.3 eV wider."]}, "run_times": {"this_calculation": ["r²SCAN single point with force-theorem magnetic anisotropy, stopped by an error (16 atoms, 64 k-points, spin-polarised): 26 s on 16 vCPUs (AMD EPYC).", "r²SCAN single point (16 atoms, 64 k-points, spin-polarised): 46 s on 4 vCPUs (AMD EPYC).", "r²SCAN single point (16 atoms, 135 k-points, spin-polarised): 24 s on 16 vCPUs (AMD EPYC).", "pymatgen, Ewald sums of magnetic dipoles: 1 s on 4 vCPUs (Intel Xeon).", "r²SCAN+SOC single point, 6 runs (16 atoms, 135 k-points): 71 s to 2.1 min each on 16 vCPUs (AMD EPYC), summing to 9.9 min.", "Together these used 2.9 vCPU-hours."]}}